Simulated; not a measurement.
{"material": "amorphous Hf₀.₉Mg₀.₁O₁.₉ on InSb", "family": "amorphous insulators on silicon, germanium and other cubic channels", "design": {"channel": "InSb", "host": "Hf", "guest": "Mg", "share": 0.1, "nitrogen": 0}, "what": "one cell of amorphous Hf₀.₉Mg₀.₁O₁.₉", "formula": "Hf32Mg4O68", "method": "Quenched from the melt with the learned potential PET-MAD, which also gave the vibrations, and relaxed with its cell in r²SCAN (our DFT code). The gap with vibrations is from one snapshot, so its difference from the gap at rest is noisy. A gap is at Γ. It passes over one filled level for every 20 anions, and up to as many empty ones that are spread over fewer than ten atoms. The optical permittivity is from r²SCAN in VASP.", "check_against_measurements": {"summary": "This method failed its check, against internal photoemission from one group on 12 channels and photoemission from seven groups on silicon. Between channels, a change in the insulator's conduction edge over the channel's valence edge was 0.68 eV off (root mean square), where 0.5 was allowed and predicting no change gives 0.70. A change of insulator was 0.69 eV off for electrons, against 0.64, and 0.87 for holes, against 0.92. Without silica, both were about twice as far off as predicting no change. Against internal photoemission, the conduction edges of insulators other than silica lay 0.5 eV too low on silicon, on average, and 0.5 eV too high on germanium. Barriers for holes were 0.7 eV too high on average, and Al₂O₃'s and HfO₂'s on silicon 0.9 to 2.3 eV too high. Nine of the alloy channels weren't compared, SiGe among them. The channel's gap, which the barrier for electrons subtracts, is unchecked, as are the density, the permittivity and the bonds.", "properties": {}}, "caveats": ["By our own rule, a cell is partly crystallised if its cations' strongest Bragg peak is over half a perfect crystal's. Glassy ones have 0.15 to 0.4 of it, and some lie between.", "The hybrid's gaps of these glasses can miss those of real films by about 2 eV either way. Silica's is 9.9 eV against a measured 8.9 (Afanas'ev and Stesmans, 2000)."], "quench_ps": 13.8, "partly_crystallised": false, "density_g_cm3": 8.692, "optical_permittivity_zz": 4.144, "gap_ev": {"r2scan": 4.442, "hse06": 5.526, "dielectric_dependent_pbe0": 6.198, "dielectric_dependent_pbe0_with_vibrations": 6.083}, "cations": {"Hf": {"anions_around": 6.438, "median_bond_angstrom": 2.1}, "Mg": {"anions_around": 5.25, "median_bond_angstrom": 2.039}}, "largest_force_left_ev_angstrom": 0.029, "structure_from_learned_potential": {"lattice_angstrom": [[10.999, 0.0, 0.0], [0.0, 10.999, 0.0], [0.0, 0.0, 10.999]], "sites_fractional": [["O", 0.0999, 0.6214, 0.4806], ["O", 0.7735, 0.255, 0.6771], ["O", 0.0093, 0.3817, 0.6142], ["O", 0.7463, 0.4532, 0.8075], ["O", 0.4331, 0.4384, 0.4296], ["O", 0.7448, 0.1359, 0.1723], ["Mg", 0.2652, 0.7657, 0.103], ["Mg", 0.3329, 0.7863, 0.6481], ["Hf", 0.4793, 0.5076, 0.2313], ["O", 0.6338, 0.5641, 0.3224], ["Hf", 0.2498, 0.2787, 0.0873], ["O", 0.9621, 0.3215, 0.8378], ["O", 0.4454, 0.9545, 0.5366], ["Hf", 0.8249, 0.4404, 0.6311], ["Hf", 0.143, 0.8572, 0.8374], ["O", 0.6916, 0.921, 0.7963], ["Hf", 0.9829, 0.7802, 0.1249], ["O", 0.3954, 0.1804, 0.4793], ["O", 0.188, 0.1772, 0.6287], ["O", 0.489, 0.8132, 0.7271], ["Hf", 0.302, 0.2947, 0.3771], ["Hf", 0.6247, 0.867, 0.6164], ["Hf", 0.3606, 0.091, 0.641], ["O", 0.1902, 0.2248, 0.8744], ["O", 0.0522, 0.0194, 0.8655], ["O", 0.9638, 0.0951, 0.4429], ["Hf", 0.2914, 0.589, 0.4502], ["O", 0.0233, 0.9203, 0.2433], ["O", 0.4918, 0.5195, 0.8073], ["O", 0.1174, 0.8182, 0.0098], ["Hf", 0.6761, 0.2926, 0.1269], ["O", 0.1038, 0.1261, 0.1095], ["O", 0.9737, 0.8069, 0.7842], ["O", 0.6438, 0.4521, 0.5734], ["Mg", 0.1483, 0.5282, 0.1422], ["O", 0.725, 0.8661, 0.2804], ["Hf", 0.9449, 0.5071, 0.8915], ["O", 0.6122, 0.2545, 0.9455], ["O", 0.2534, 0.7149, 0.7966], ["Hf", 0.9481, 0.71, 0.5951], ["O", 0.379, 0.1526, 0.0289], ["O", 0.0096, 0.5949, 0.0463], ["O", 0.5704, 0.7308, 0.9573], ["Hf", 0.8085, 0.1502, 0.5281], ["Hf", 0.3979, 0.0099, 0.1413], ["Hf", 0.0256, 0.4357, 0.4324], ["Hf", 0.7742, 0.2727, 0.8558], ["O", 0.3949, 0.6558, 0.3043], ["O", 0.908, 0.0424, 0.6675], ["O", 0.5692, 0.9801, 0.0505], ["Hf", 0.6315, 0.5697, 0.9278], ["O", 0.3569, 0.8916, 0.9949], ["Hf", 0.4271, 0.8423, 0.3765], ["Hf", 0.0766, 0.0292, 0.586], ["O", 0.3892, 0.6122, 0.5939], ["O", 0.8465, 0.3363, 0.466], ["O", 0.5457, 0.3303, 0.253], ["O", 0.8641, 0.5605, 0.4893], ["O", 0.9212, 0.5769, 0.7247], ["O", 0.5046, 0.9918, 0.29], ["O", 0.1284, 0.7041, 0.2315], ["O", 0.8492, 0.1199, 0.9226], ["Hf", 0.4661, 0.4479, 0.6378], ["Hf", 0.142, 0.3366, 0.7313], ["O", 0.8022, 0.5982, 0.9819], ["O", 0.7712, 0.7613, 0.5891], ["O", 0.0111, 0.4818, 0.2593], ["O", 0.0931, 0.356, 0.0561], ["O", 0.1722, 0.9946, 0.4237], ["Hf", 0.0322, 0.181, 0.955], ["Mg", 0.5442, 0.0868, 0.4332], ["O", 0.2397, 0.9535, 0.6952], ["O", 0.582, 0.7758, 0.4528], ["O", 0.2789, 0.7788, 0.4691], ["O", 0.6807, 0.0201, 0.5437], ["O", 0.8438, 0.6764, 0.2161], ["O", 0.3076, 0.8802, 0.2342], ["Hf", 0.3, 0.5488, 0.871], ["O", 0.8564, 0.8909, 0.0277], ["O", 0.2925, 0.5999, 0.0447], ["Hf", 0.1042, 0.8123, 0.3834], ["O", 0.1251, 0.4943, 0.8467], ["Hf", 0.5107, 0.889, 0.8914], ["O", 0.287, 0.1548, 0.2437], ["O", 0.0696, 0.847, 0.5766], ["O", 0.4544, 0.2657, 0.6974], ["O", 0.7776, 0.3847, 0.2466], ["O", 0.2925, 0.4294, 0.7112], ["Hf", 0.8682, 0.9537, 0.8328], ["Hf", 0.7514, 0.7172, 0.3814], ["Hf", 0.4436, 0.236, 0.8795], ["Hf", 0.6708, 0.3874, 0.3989], ["O", 0.1102, 0.2678, 0.3553], ["Hf", 0.7263, 0.9639, 0.1371], ["O", 0.6628, 0.2111, 0.4269], ["O", 0.9259, 0.7771, 0.4161], ["O", 0.3537, 0.3755, 0.9608], ["O", 0.2092, 0.4238, 0.4727], ["O", 0.4478, 0.0604, 0.8041], ["Hf", 0.8684, 0.5132, 0.1523], ["O", 0.5821, 0.4844, 0.0781], ["Hf", 0.093, 0.0951, 0.2934], ["O", 0.8217, 0.3643, 0.0215], ["O", 0.3036, 0.4088, 0.2179]]}, "structure_after_r2scan": {"lattice_angstrom": [[10.668, 0.295, -0.008], [0.295, 11.161, 0.05], [-0.008, 0.05, 11.075]], "sites_fractional": [["O", 0.1069, 0.6169, 0.4823], ["O", 0.7935, 0.2601, 0.675], ["O", 0.0213, 0.3866, 0.6121], ["O", 0.7264, 0.4575, 0.7978], ["O", 0.4433, 0.4261, 0.4548], ["O", 0.742, 0.1281, 0.1854], ["Mg", 0.259, 0.7741, 0.1115], ["Mg", 0.3161, 0.7662, 0.6629], ["Hf", 0.4652, 0.5147, 0.2012], ["O", 0.6253, 0.5612, 0.3078], ["Hf", 0.2273, 0.2821, 0.0853], ["O", 0.9639, 0.3449, 0.8292], ["O", 0.4471, 0.9516, 0.5119], ["Hf", 0.8328, 0.4386, 0.6389], ["Hf", 0.1531, 0.8825, 0.8709], ["O", 0.6788, 0.9309, 0.7872], ["Hf", 0.9637, 0.7833, 0.1368], ["O", 0.3921, 0.1781, 0.489], ["O", 0.1716, 0.1599, 0.6378], ["O", 0.4789, 0.826, 0.7104], ["Hf", 0.3102, 0.2944, 0.3739], ["Hf", 0.6283, 0.871, 0.605], ["Hf", 0.3447, 0.0644, 0.6275], ["O", 0.1749, 0.2347, 0.8961], ["O", 0.0421, 0.039, 0.8792], ["O", 0.959, 0.0982, 0.4431], ["Hf", 0.2976, 0.5788, 0.4618], ["O", 0.0215, 0.9274, 0.2514], ["O", 0.4863, 0.5278, 0.8194], ["O", 0.1058, 0.8405, 0.0348], ["Hf", 0.6725, 0.2838, 0.1303], ["O", 0.0713, 0.166, 0.1207], ["O", 0.9922, 0.8235, 0.8005], ["O", 0.6499, 0.4635, 0.5699], ["Mg", 0.159, 0.5493, 0.1608], ["O", 0.7557, 0.838, 0.2486], ["Hf", 0.9921, 0.5242, 0.8888], ["O", 0.5862, 0.2499, 0.9703], ["O", 0.26, 0.7243, 0.8313], ["Hf", 0.9496, 0.7006, 0.5886], ["O", 0.3636, 0.1608, 0.0277], ["O", 0.0383, 0.6217, 0.0357], ["O", 0.5798, 0.7401, 0.9422], ["Hf", 0.8008, 0.1577, 0.528], ["Hf", 0.3946, 0.0143, 0.1311], ["Hf", 0.0266, 0.4282, 0.4315], ["Hf", 0.7255, 0.2809, 0.8444], ["O", 0.3927, 0.6478, 0.3125], ["O", 0.8958, 0.0374, 0.6649], ["O", 0.5593, 0.9856, 0.0307], ["Hf", 0.645, 0.5745, 0.9224], ["O", 0.3399, 0.9072, 0.9821], ["Hf", 0.43, 0.8322, 0.3727], ["Hf", 0.0645, 0.0166, 0.5892], ["O", 0.3649, 0.5879, 0.6251], ["O", 0.847, 0.3392, 0.4654], ["O", 0.5311, 0.3423, 0.2478], ["O", 0.8638, 0.5601, 0.4869], ["O", 0.9254, 0.5796, 0.7259], ["O", 0.5272, 0.9851, 0.2677], ["O", 0.1314, 0.7095, 0.237], ["O", 0.8239, 0.1289, 0.8988], ["Hf", 0.4832, 0.4346, 0.6494], ["Hf", 0.1461, 0.3208, 0.7324], ["O", 0.8236, 0.5599, 0.9782], ["O", 0.7773, 0.7642, 0.6125], ["O", 0.0295, 0.4777, 0.2611], ["O", 0.0588, 0.3925, 0.0422], ["O", 0.1757, 0.9913, 0.4298], ["Hf", 0.9911, 0.2038, 0.9571], ["Mg", 0.5451, 0.0844, 0.4197], ["O", 0.2287, 0.938, 0.6929], ["O", 0.6, 0.7744, 0.4386], ["O", 0.289, 0.7705, 0.4772], ["O", 0.6817, 0.0205, 0.5306], ["O", 0.853, 0.6395, 0.2011], ["O", 0.3154, 0.884, 0.2316], ["Hf", 0.3174, 0.5592, 0.8936], ["O", 0.8429, 0.8978, 0.0243], ["O", 0.3286, 0.6082, 0.0717], ["Hf", 0.1051, 0.814, 0.3849], ["O", 0.1649, 0.4926, 0.8155], ["Hf", 0.5092, 0.8934, 0.8756], ["O", 0.2843, 0.1525, 0.2404], ["O", 0.0587, 0.8402, 0.5681], ["O", 0.5601, 0.289, 0.7476], ["O", 0.78, 0.382, 0.2418], ["O", 0.3349, 0.3338, 0.7182], ["Hf", 0.8626, 0.9588, 0.8345], ["Hf", 0.7605, 0.6912, 0.356], ["Hf", 0.4221, 0.2445, 0.8711], ["Hf", 0.662, 0.3973, 0.3962], ["O", 0.1153, 0.2633, 0.3662], ["Hf", 0.7067, 0.9665, 0.1405], ["O", 0.6493, 0.2222, 0.4278], ["O", 0.9243, 0.7653, 0.4051], ["O", 0.3383, 0.3853, 0.9726], ["O", 0.2157, 0.4173, 0.474], ["O", 0.4289, 0.0772, 0.7856], ["Hf", 0.8943, 0.4727, 0.1364], ["O", 0.5878, 0.4901, 0.0652], ["Hf", 0.0885, 0.0961, 0.2993], ["O", 0.82, 0.3217, 0.0197], ["O", 0.2912, 0.4113, 0.2156]]}, "run_times": ["r²SCAN and HSE06 on the channel's crystal in our DFT code (8 atoms): 59 s on 16 vCPUs (AMD EPYC).", "melt, quench and vibrations of the glass with PET-MAD, 6 runs (104 atoms): 1,799 to 2,653 s each on 4 vCPUs (AMD EPYC).", "r²SCAN relaxation of the glass in our DFT code, 6 runs (104 atoms): 200 to 712 s each on 16 vCPUs (AMD EPYC).", "levels of the glass in our DFT code, once with HSE06 and twice with dielectric-dependent PBE0, 6 runs (104 atoms): 451 to 629 s each on 16 vCPUs (AMD EPYC).", "melt and quench of the insulator on the channel with PET-MAD, 10 runs (277 atoms): 995 to 1,517 s each on 16 vCPUs (AMD EPYC).", "r²SCAN relaxation of the stack in our DFT code, 10 runs (277 atoms): 444 to 1,409 s each on 16 vCPUs (AMD EPYC, Intel Xeon)."]}